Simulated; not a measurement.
{"formula": "HfMnPt2", "space_group": "P4/mmm", "property": "Bader charges", "method": {"name": "r²SCAN, with Bader's analysis of the density", "program": "our DFT code", "known_error": "In our tests on over 100 crystals, our DFT code's and VASP's mean charges of an element differed by 0.01 e in the median, and by about 0.3 e at most, in perchlorates, where our DFT code's match a calculation with all the electrons."}, "notes": ["A Bader charge is not an oxidation state: in a salt it's usually smaller, and in an alloy it also counts how the atoms share the space.", "Our own script averages the atoms' charges, and gives any maximum of the density on a bond between two like atoms of a non-metal or metalloid to those atoms.", "Electrons between the atoms, as in an electride, count as an atom's unless the density has a maximum there.", "The values leave out spin–orbit coupling.", "The remaining notes are on the crystal's structure and ground state.", "r²SCAN can give a metal moments that are too large, or that the real one lacks, and can choose the wrong order."], "caution": "The crystal's structure or ground state is in some doubt; see the notes after the results.", "structure": {"cell": {"a": 4.09, "c": 3.853}, "sites": [["Hf", "1a", 0, 0, 0], ["Mn", "1c", 0.5, 0.5, 0], ["Pt", "2e", 0, 0.5, 0.5]], "relaxed_in": "r²SCAN", "starting_structure": "a calculated one from the Alexandria database"}, "values": {"mean_charges_e": {"Hf": 1.85, "Mn": 0.71, "Pt": -1.28}, "mean_basin_volumes_Å3": {"Hf": 12.1, "Mn": 11.3, "Pt": 20.5}}, "ground_state": {"method": "r²SCAN", "program": "our DFT code", "energy_above_hull_meV_per_atom": 93, "magnetic_order": "antiferromagnetic"}, "notes_on_the_results": {"notes": ["The remaining notes are on the crystal's structure and ground state.", "Against the structure on which the magnetic orders were first compared, the lowest one's relaxation strains the crystal by up to 1.8%."]}, "run_times": {"this_property": ["Our DFT code, r²SCAN single point with Bader charges (8 atoms, 648 k-points, spin-polarised): 50 s on 4 vCPUs (AMD EPYC)."]}}